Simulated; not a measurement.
{"formula": "MgCdGe2P4", "space_group": "I-4", "property": "refractive index and optical absorption", "method": {"name": "r²SCAN by independent particles, moved to HSE06's gap, without excitons, local fields, phonons or spin–orbit coupling", "program": "dft", "known_error": "In our tests on 54 crystals with direct gaps over 1.2 eV, it missed the refractive index measured below the gap by 3% on average, while Abbe numbers were about a quarter too high, and absorption near the edge was often only half the measured."}, "notes": ["The onsets share the error of HSE06's gap. In our tests on 150 semiconductors to which it gave 1 to 4 eV, HSE06 missed the measured gap by 0.3 eV on average, and was up to about 1 eV too narrow in ionic ones.", "Coordinates of k are in the reciprocal axes of the conventional cell.", "The remaining notes are on the crystal's structure and ground state.", "The gap in r²SCAN is typically 20 to 30% too narrow, by our tests."], "values": {"refractive_index_at_long_wavelengths": 3.02, "electronic_permittivity": 9.13, "refractive_index_at_589_nm": 3.48, "refractive_index_at_589_nm_by_polarisation": {"across c": 3.46, "along c": 3.54}, "birefringence_at_long_wavelengths": 0.018, "birefringence_at_589_nm": 0.087, "abbe_number": null, "onset_of_direct_absorption_at_1_per_μm_eV": 2.32, "onset_above_band_gap_eV": 0.14, "onset_of_direct_absorption_at_10_per_μm_eV": 2.75, "direct_absorption_at_589_nm_per_μm": 0, "efficiency_of_an_ideal_solar_cell_0.5_μm_thick_by_direct_absorption_percent": 16.0}, "structure": {"cell": {"a": 5.759, "c": 10.725}, "sites": [["Mg", "2a", 0, 0, 0], ["Cd", "2c", 0, 0.5, 0.25], ["Ge", "2b", 0, 0, 0.5], ["Ge", "2d", 0, 0.5, 0.75], ["P", "8g", 0.218, 0.253, 0.6233]], "relaxed_in": "r²SCAN", "starting_structure": "a calculated one from the Open Quantum Materials Database"}, "ground_state": {"method": "r²SCAN", "program": "dft", "energy_above_hull_meV_per_atom": 0, "magnetic_order": "none"}, "notes_on_the_results": {"notes": ["Every transition is moved up by 0.39 eV, which makes the least direct gap 2.18 eV, as in HSE06. That is also its band gap.", "The transition across r²SCAN's least direct gap, at a point near k = (0, 0, 0.01), is allowed: its Kane energy 2|p|²/m is 3.9 eV, as a mean over polarisations (0.00 across c and 12 along c). That is summed over the 2 transitions within about 0.03 eV of the lowest.", "Some polarisation reaches 1 per μm at 2.20 eV, and at 2.35 eV all of them do, a spread of 0.15 eV. By axis, it is first reached at 2.35 eV across c and 2.20 eV along c.", "Up to 9 eV, the mean ε₂, smoothed, has peaks of 11 at 3.2 eV, 14 at 4.3 eV and 15 at 5.2 eV.", "The mean index rises by 0.5683 from 656 to 486 nm, for an Abbe number of 4.4, which doesn't count, since the crystal absorbs at or near those wavelengths.", "Sunlight (AM1.5G) offers 11.0 mA/cm² above the band gap of 2.18 eV, of which a film 500 nm thick on a mirror, with no reflection at its front, absorbs 9.3. With only the radiative loss of a perfect absorber with that gap, a film's efficiency would be 16.0%."]}, "run_times": {"this_property": ["HSE06 single point with band energies (8 atoms, 4×4×4 k-mesh, bands at 2 k-points): 49 s on 16 vCPUs (AMD EPYC).", "r²SCAN single point with independent-particle optics, 2 runs (8 atoms, 5×5×5 k-mesh): 18 s (1 k-point for the optics, 14 empty bands) and 55 s (34 empty bands) on 4 vCPUs (AMD EPYC).", "Together these used 18 vCPU-minutes."]}}